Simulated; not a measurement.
{"fragment": "CH3CO", "formula": "C2H3O", "covered_by": "O*, 12 in the cell, or 11.9 a nm²", "face": "Rh(111)", "about": "Part of a network of reactions for the thermal atomic layer deposition of Rh on itself. The slab was cut from the crystal at rev-vdW-DF2's lattice (a = 3.811 Å), and is 6.6 Å thick, with its lowest 50% of atoms held. In rev-vdW-DF2's tests of this slab with Cl, CO and an adatom, a finer k-mesh than the energies' moved an energy of adsorption by up to 0.01 eV (0.6%), a wider cell (where the site was the same) by 0.04 eV (2.1%), and more held layers by 0.06 eV (3.0%), where the percentages are of those energies' mean size. The clean slab has no moment in rev-vdW-DF2, but r²SCAN+rVV10 has a magnetic state that is 3 meV an atom lower, which isn't used.", "method": "Plane-wave PAW DFT in our DFT code. rev-vdW-DF2 made the structures and vibrations, from starts that learned potentials proposed, and r²SCAN+rVV10, optB88-vdW and RPBE are single points on those structures. optB88-vdW is close kin to rev-vdW-DF2, so their agreement shows little. RPBE has no dispersion, so it binds large fragments too weakly, to the slab and to each other. A star marks what is adsorbed. Energies are electronic, with no zero-point energy unless they say so. PET-MAD ran with D3 dispersion. The slab is Rh64, with its lowest 32 atoms held, in a cell of 1.01 nm² by 25 Å, with a dipole correction. Its k-mesh is 2×2 shifted for structures and 3×3 shifted for energies, which are extrapolated from a Gaussian smearing of 0.2 eV. Each energy had a search for lower electronic states. rev-vdW-DF2's also tested for a magnet, and the other methods have spin only where it found one. In a bond or a structure the slab's atoms are marked (s) and the layer's (l), and z is from the slab's highest atom under the layer alone. Atoms count as bonded within 1.22 times the sum of their covalent radii plus 0.1 Å, and hollows of different stacking aren't told apart. Wavenumbers are with the slab held still, so by the reduced mass the stretch of a bond to one of its atoms is too low, by up to about half where that atom is much the lighter. The layer is held still too, so the stretch of a heavy atom's bond to one of its light atoms can be several times too low. The layer's copies are spectators, and whatever the equation names is added to them. Every structure has that same count, which stay whole on the slab but are arranged anew, and its energy is taken against the layer alone, as its own search arranged it, which needn't be the lowest way. What is added can squeeze the spectators into the rest of a small cell, which can cost more than on a wide face at this coverage. Only a metal atom that is added, bare or in a complex, may bond to spectators, and not if one of its ligands is their like. Any other bond to one counts as another species, and so as another step. Whether such a layer would form, or last at a process's temperature, isn't tested here.", "the_layer_alone_in_rev-vdW-DF2": {"copies_by_their_bonds": {"O to 3 Rh": 12}}, "known_errors": ["Against 9 binding energies of H, O and small molecules on Ru, Rh and Ir, derived from measurements, the mean absolute error was 0.33 eV (29% of the mean size) in rev-vdW-DF2, 0.49 (43%) in r²SCAN+rVV10, 0.33 (29%) in optB88-vdW and 0.29 (25%) in RPBE. In rev-vdW-DF2, all of them were too strong. RPBE's error is mostly that of NH₃ and two alkanes, which it binds too weakly or not at all. In rev-vdW-DF2, 7 differences between them of over 0.2 eV (0.61 on average) were 25% off, and 100% had the right sign. So rev-vdW-DF2 missed our pass mark (0.2 eV and 25%, with differences under 50% off and 85% right in sign). Trends between faces are barely tested. No measured case had a halogen, a precursor or a large ligand, or was on Mo or a compound.", "That check is of clean faces. Among spectators only two values were checked, water's binding among O on Ru and CO's barrier to burning among O on Rh (with 0.44 of a layer, against the measured 0.5), and the mean absolute error was 0.18 eV (20% of the mean size) in rev-vdW-DF2, 0.33 (37%) in r²SCAN+rVV10, 0.18 (21%) in optB88-vdW and 0.27 (30%) in RPBE. These are too few for a pass.", "A lower arrangement may exist. A fragment that is no step's reactant has seldom had such a start.", "Of 161 random states and tops on covered faces, a search twice as long from another seed found one lower by over 0.1 eV for 29 (18%), by 1.12 eV at most, and only a higher one for 25. It found one for 1 of the 2 that had none.", "In 14 random cases with no spin in the narrower cells, VASP's r²SCAN+rVV10 gave the saddles' heights over their two ends within 0.008 eV of this program's on average (1.0% of their mean size), and 0.04 eV at worst."], "search": "The learned potential PET-MAD relaxed 72 starts, and then 32 changes to the lowest. Some were set aside, as it bonded to a spectator (17 starts). Another learned potential relaxed the lowest again. DFT relaxed 5 of the proposed structures.", "reaction": "2 CH4(g) + H2O(g) → CH3CO* + 3.5 H2(g)", "its_energy_eV": {"covered": {"rev-vdW-DF2": 2.22, "r²SCAN+rVV10": 2.36, "optB88-vdW": 2.07, "RPBE": 3.2, "range": "1.13 eV, 46% of their mean size (0.29 eV without RPBE)", "signs": "agree"}, "clean": {"rev-vdW-DF2": 1.43, "r²SCAN+rVV10": 1.54, "optB88-vdW": 1.35, "RPBE": 2.34}}, "rise_from_the_clean_face_eV": {"rev-vdW-DF2": 0.8, "r²SCAN+rVV10": 0.82, "optB88-vdW": 0.72, "RPBE": 0.86, "range": "0.14 eV, 18% of their mean size (0.10 eV without RPBE)", "signs": "agree"}, "in_rev-vdW-DF2": {"bonded": "C to 1 Rh", "bonded_on_the_clean_face": "C to 1 Rh; O to 1 Rh", "bonds_to_the_slab_Å": {"C5–Rh(s)": [2.09]}, "own_bonds_Å": {"C1–H2": 1.1, "C1–H3": 1.1, "C1–H4": 1.1, "C1–C5": 1.51, "C5–O6": 1.2}, "bader_charge_e": 0.11, "bader_charges_e": {"C1": 0.01, "H2": 0.07, "H3": 0.06, "H4": 0.09, "C5": 0.89, "O6": -1.02}, "work_function_eV": {"the_layer_alone": 6.73, "with_it": 6.12}, "wavenumbers_cm-1": "52 106 120 159 221 250 438 532 881 969 1032 1312 1391 1402 1725 2959 3042 3054", "to_the_nearest_spectators_Å": ["H4–O(l) 2.20", "H2–O(l) 2.59", "O6–O(l) 2.70"], "structure_Å": "C1 0.00 0.00 2.96; H2 0.99 -0.31 2.62; H3 0.05 0.41 3.98; H4 -0.65 -0.88 2.93; C5 -0.57 1.07 2.07; O6 -0.97 2.12 2.48; Rh(s) -0.66 0.84 0.00; O(l) -0.76 -2.15 1.13; O(l) 1.95 -2.20 1.13; O(l) -3.31 2.25 1.14"}, "run_times": ["a search for a fragment's layers with the learned potential PET-MAD (84 atoms): 712 s on 16 vCPUs (AMD EPYC).", "anneals by molecular dynamics, and relaxations with a learned potential, and not DFT (76 atoms): 110 s on one shared H100.", "relaxations with a learned potential, and not DFT, 2 runs (76 to 82 atoms): 1 s each on one shared H100.", "rev-vdW-DF2 relaxation of a slab in our DFT code, 10 runs (76 to 82 atoms): 27 to 347 s each on 16 vCPUs (AMD EPYC, Intel Xeon).", "rev-vdW-DF2 single point on a slab in our DFT code, with a search for lower electronic states, 4 runs (76 to 82 atoms): 28 to 337 s each on 16 vCPUs (AMD EPYC).", "a search for a fragment's poses with the learned potential PET-MAD (70 atoms): 199 s on 16 vCPUs (AMD EPYC).", "a search for a fragment's poses among spectators with the learned potential PET-MAD (82 atoms): 264 s on 16 vCPUs (Intel Xeon).", "r²SCAN+rVV10 single point on a slab in our DFT code, with a search for lower electronic states, 2 runs (76 to 82 atoms): 173 to 192 s each on 16 vCPUs (AMD EPYC).", "optB88-vdW single point on a slab in our DFT code, with a search for lower electronic states, 2 runs (76 to 82 atoms): 63 to 129 s each on 16 vCPUs (AMD EPYC, Intel Xeon).", "RPBE single point on a slab in our DFT code, with a search for lower electronic states, 2 runs (76 to 82 atoms): 41 to 122 s each on 16 vCPUs (AMD EPYC, Intel Xeon).", "rev-vdW-DF2 force constants of an adsorbate by finite differences in our DFT code (82 atoms): 592 s on 16 vCPUs (AMD EPYC)."]}